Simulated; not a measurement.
{"material": "amorphous Al₅₁La₃₆Zn₁₃ oxide", "family": "silicate glasses and oxynitrides", "design": {"base": "Al", "second": "La", "second_percent": 36, "third": "Zn", "third_percent": 13, "fourth": null, "fourth_percent": 0, "nitrogen": 0}, "nominal_atomic_percent": {"Al": 20.94, "La": 14.78, "O": 58.93, "Zn": 5.34}, "method": "One cell of this glass, which learned potentials quenched from the melt and DFT then relaxed. One cell's values scatter about the glass's. Springs kept the hot anions from pairing. So fast a quench leaves more disorder than a real glass has, and the composition may really crystallise or unmix. VASP then calculated the cells in r²SCAN+rVV10 at one k-point, without spin. A cell counts as relaxed if no force is over 0.15 eV/Å. A learned potential proposes how the ions follow a strain or a field, and directions in which it slides are pinned. That can leave one cell's modulus a fifth too high. The moduli are Voigt's averages, an upper bound. Neighbours are counted within 1.32 times the cation's usual distance to its three nearest anions, and their means are over the cations. The mean bond length averages each kind of bond's median. The formation energy is from the elements' crystals and molecules, whose runs had their own cutoff and k-meshes, with no correction. The electrons' responses are plain r²SCAN's. The spectrum is of independent electrons on a finer mesh, with the empty bands raised by HSE06's shift. Tauc's line is fitted where α is 30,000 to 200,000 per cm, and no gap is given where it ends well below the cells' lowest transitions. The index is at 633 nm, from ε∞ in a finite field, with that spectrum's dispersion.", "check_against_measurements": {"summary": "Against measurements on dense films and bulk glasses of oxides and oxynitrides, this method's mean error, and its root-mean-square error in a change, were: density 1% low and 5% (45 cases); Young's modulus 18% low and 21% (29 cases); index 1% high and 3% (34 cases); dielectric constant κ 3% low and 37% (76 cases); Tauc gap 13% low and 23% (31 cases, and 1 with no value). Over amorphous materials of all sorts, they were 1% high and 2% for 50 bond lengths, and 1% high and 13% for 53 coordination numbers. No formation energy or thermal conductivity was compared.", "properties": {"density": {"bar": "met", "least_change_taken_as_resolved": "12%"}, "Young's modulus": {"bar": "missed, with an error in a change of 21% (23% among films), against a bar of 11% and 64% for predicting no change", "least_change_taken_as_resolved": "26%"}, "refractive index": {"bar": "missed, with an error in a change of 4.1% among films, against a bar of 3.5% and 19% for predicting no change", "least_change_taken_as_resolved": "7%"}, "dielectric constant κ": {"bar": "missed, with an error in a change of 37% (45% among films), against a bar of 15% and 90% for predicting no change", "least_change_taken_as_resolved": "45%"}, "Tauc gap": {"bar": "missed, with an error in a change of 23%, against a bar of 9% and 39% for predicting no change", "least_change_taken_as_resolved": "26%"}, "mean bond length": {"bar": "missed, with an error in a change of 2.7% among films, against a bar of 2% and 22% for predicting no change", "least_change_taken_as_resolved": "4%"}, "mean coordination number": {"bar": "missed, with an error in a change of 13% (15% among films), against a bar of 10% and 69% for predicting no change", "least_change_taken_as_resolved": "17%"}}}, "known_limit": "In the comparison with measurements, five of nine films with much La or Zr had a calculated κ of 1.6 to 1.8 times the measured one, though two of LaLuO₃ had a third too little. So a rise in κ that comes from adding either may not be real.", "atoms_in_the_cell": {"Al": 21, "La": 15, "O": 59, "Zn": 5}, "density_g_per_cm3": 4.685, "mean_coordination": 5.22, "mean_bond_length_angstrom": 2.155, "formation_energy_ev_per_atom": -3.251, "static_dielectric_constant": 17.545, "refractive_index": 1.853, "tauc_gap_ev": 5.029, "electronic_dielectric_constant": 3.354, "hse06_gap_between_levels_at_gamma_ev": 4.662, "failures": ["It gave no elastic constants. They came out unstable, which this method's noise can cause."], "structure_from_the_learned_potential": {"cubic_cell_side_angstrom": 11.106, "positions_angstrom": {"Al": [[5.244, 5.889, 1.74], [5.408, 0.369, 0.339], [2.813, 2.969, 8.458], [5.861, 3.718, 7.255], [1.239, 10.034, 5.19], [10.87, 10.633, 10.417], [7.599, 5.865, 8.5], [8.068, 7.947, 4.474], [5.701, 3.009, 2.576], [0.215, 2.256, 0.73], [3.73, 0.552, 4.813], [0.022, 4.03, 2.686], [6.659, 9.61, 6.227], [6.16, 11.035, 3.09], [1.695, 7.209, 8.712], [10.921, 7.876, 11.065], [2.414, 0.701, 10.599], [9.889, 5.032, 4.807], [6.793, 9.114, 9.097], [8.493, 2.823, 6.724], [6.314, 1.502, 5.35]], "La": [[8.285, 0.832, 9.213], [5.831, 3.312, 10.298], [4.628, 6.996, 7.823], [8.522, 4.959, 0.854], [9.199, 10.865, 4.577], [4.196, 10.656, 7.956], [4.075, 8.28, 4.249], [8.009, 8.781, 1.204], [2.066, 4.94, 5.425], [0.142, 7.322, 2.977], [11.063, 4.231, 8.754], [3.375, 8.584, 0.178], [6.702, 5.226, 4.607], [2.359, 5.15, 0.542], [9.97, 7.489, 7.022]], "O": [[7.162, 5.186, 10.015], [6.892, 6.474, 1.655], [0.076, 9.306, 6.25], [7.314, 7.6, 8.402], [3.852, 6.393, 5.67], [2.865, 1.777, 3.845], [10.272, 10.471, 8.773], [0.13, 3.543, 4.633], [5.85, 0.877, 9.867], [8.659, 4.037, 5.537], [5.816, 1.624, 3.652], [7.789, 9.84, 10.3], [5.074, 8.877, 9.496], [1.244, 5.919, 7.624], [4.415, 3.636, 8.196], [4.643, 4.884, 0.424], [5.099, 1.969, 1.231], [2.994, 6.739, 9.791], [8.019, 0.267, 2.655], [8.038, 2.485, 10.986], [9.679, 6.975, 0.777], [7.372, 3.488, 2.397], [4.325, 10.656, 3.442], [2.753, 10.593, 5.824], [9.161, 8.707, 3.344], [0.109, 7.633, 9.358], [0.335, 0.532, 5.005], [1.597, 8.938, 3.87], [7.238, 2.902, 8.015], [3.711, 11.003, 0.38], [1.991, 3.826, 9.739], [2.913, 1.318, 9.051], [10.523, 1.214, 10.729], [1.716, 3.114, 7.081], [8.274, 8.969, 5.91], [9.99, 2.437, 7.56], [6.036, 10.288, 1.46], [10.761, 2.222, 2.411], [1.299, 7.457, 0.832], [6.392, 7.674, 4.176], [6.377, 5.409, 7.234], [1.915, 1.774, 0.802], [0.111, 6.196, 5.182], [1.462, 5.07, 2.813], [9.788, 5.105, 3.021], [6.782, 10.365, 7.809], [5.952, 3.253, 5.616], [8.008, 1.358, 5.885], [4.063, 7.198, 1.952], [5.019, 4.586, 3.012], [5.094, 8.852, 6.456], [1.5, 10.353, 10.302], [10.332, 9.462, 0.47], [4.841, 0.936, 6.141], [8.718, 6.475, 5.087], [9.268, 5.535, 8.117], [6.649, 10.611, 4.768], [11.084, 4.019, 0.678], [2.411, 8.711, 8.073]], "Zn": [[0.993, 1.814, 3.724], [0.277, 2.118, 6.243], [0.776, 9.757, 8.073], [8.226, 1.829, 1.648], [3.405, 1.086, 2.095]]}}, "structure_relaxed_by_dft": {"cubic_cell_side_angstrom": 11.159, "positions_angstrom": {"Al": [[5.356, 5.941, 1.723], [5.405, 0.351, 0.332], [2.802, 2.964, 8.561], [5.834, 3.679, 7.378], [1.226, 10.047, 5.264], [10.947, 10.756, 10.452], [7.634, 5.863, 8.565], [8.085, 8.0, 4.463], [5.799, 3.038, 2.536], [0.323, 2.334, 0.738], [3.718, 0.541, 4.859], [0.048, 4.058, 2.758], [6.657, 9.655, 6.21], [6.198, 11.134, 3.095], [1.684, 7.242, 8.765], [11.006, 8.003, 11.126], [2.415, 0.682, 10.658], [9.802, 5.082, 4.82], [6.815, 9.111, 9.117], [8.5, 2.864, 6.742], [6.317, 1.549, 5.383]], "La": [[8.313, 0.769, 9.133], [5.977, 3.279, 10.415], [4.596, 7.053, 7.882], [8.65, 5.066, 0.861], [9.2, 10.952, 4.589], [4.211, 10.706, 8.005], [4.079, 8.351, 4.248], [8.067, 8.88, 1.21], [1.98, 5.012, 5.51], [0.133, 7.352, 2.983], [11.082, 4.198, 8.804], [3.415, 8.61, 0.176], [6.481, 5.392, 4.872], [2.412, 5.189, 0.568], [9.968, 7.524, 7.044]], "O": [[7.302, 5.156, 10.092], [6.979, 6.595, 1.553], [0.113, 9.304, 6.364], [7.349, 7.596, 8.426], [3.961, 6.354, 5.648], [2.87, 1.78, 3.909], [10.329, 10.569, 8.818], [0.11, 3.559, 4.677], [5.841, 0.853, 9.902], [8.58, 4.058, 5.522], [5.959, 1.698, 3.657], [7.811, 9.838, 10.316], [5.093, 8.877, 9.518], [1.241, 5.955, 7.67], [4.428, 3.587, 8.366], [4.699, 4.882, 0.461], [5.105, 1.94, 1.256], [2.985, 6.749, 9.843], [8.084, 0.272, 2.636], [8.174, 2.326, 10.853], [9.787, 7.094, 0.824], [7.396, 3.431, 1.997], [4.359, 10.767, 3.458], [2.756, 10.618, 5.852], [9.232, 8.748, 3.377], [0.113, 7.727, 9.406], [0.315, 0.491, 5.052], [1.593, 8.936, 3.946], [7.265, 2.904, 8.057], [3.721, 11.008, 0.351], [1.951, 3.825, 9.832], [2.888, 1.291, 9.095], [10.764, 1.306, 10.729], [1.714, 3.134, 7.156], [8.286, 9.019, 5.911], [10.017, 2.479, 7.547], [6.072, 10.364, 1.473], [10.91, 2.262, 2.417], [1.325, 7.541, 0.84], [6.395, 7.786, 4.152], [6.328, 5.39, 7.397], [2.01, 1.79, 0.827], [11.145, 6.22, 5.247], [1.476, 5.127, 2.878], [9.843, 5.131, 3.039], [6.776, 10.358, 7.823], [5.878, 3.27, 5.717], [8.001, 1.37, 5.949], [4.135, 7.228, 1.955], [5.225, 4.644, 3.026], [5.097, 8.876, 6.453], [1.512, 10.374, 10.327], [10.387, 9.59, 0.452], [4.868, 0.896, 6.156], [8.638, 6.501, 5.098], [9.3, 5.538, 8.127], [6.685, 10.676, 4.761], [0.023, 4.091, 0.728], [2.454, 8.72, 8.12]], "Zn": [[0.997, 1.788, 3.78], [0.283, 2.13, 6.273], [0.788, 9.776, 8.18], [8.292, 1.734, 1.477], [3.422, 1.115, 2.131]]}}, "run_times": ["melt and quench on the learned potential PET-MAD-S 1.6 (with VASP's single points, to correct its pressure), 6 runs (100 to 102 atoms): 4,861 to 9,520 s each on 4 vCPUs (AMD EPYC, Intel Xeon).", "r²SCAN+rVV10 relaxation in VASP, 6 runs (100 to 102 atoms): 621 to 2,802 s each on 16 vCPUs (AMD EPYC, Intel Xeon).", "r²SCAN response to a field in VASP, 4 runs (100 to 102 atoms): 1,791 to 4,669 s each on 16 vCPUs (AMD EPYC, Intel Xeon).", "r²SCAN+rVV10 force constants in VASP, 4 runs (100 to 102 atoms): 1,702 to 2,348 s each on 16 vCPUs (AMD EPYC, Intel Xeon).", "r²SCAN+rVV10 elastic constants in VASP, 5 runs (100 to 102 atoms): 2,816 to 4,461 s each on 16 vCPUs (AMD EPYC, Intel Xeon).", "HSE06 levels in VASP, 4 runs (100 to 102 atoms): 283 to 1,061 s each on 16 vCPUs (AMD EPYC, Intel Xeon).", "r²SCAN optical spectrum in VASP, 4 runs (100 to 102 atoms): 846 to 1,370 s each on 16 vCPUs (AMD EPYC, Intel Xeon).", "r²SCAN+rVV10 elastic constants in VASP, with no result: 3,131 s on 16 vCPUs (AMD EPYC)."]}